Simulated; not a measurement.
{"formula": "PaCl4F", "space_group": "I4/m", "property": "spin–orbit splittings at the band edges", "method": {"name": "r²SCAN with spin–orbit coupling", "program": "dft", "known_error": "In our tests on 11 semiconductors with no atom heavier than tellurium, r²SCAN's split-off energies were typically 5% under the measured ones (in Carrier and Wei, arXiv:cond-mat/0403409), while its gaps are usually too narrow, and its spin splittings have had only one test against measurement (Sakano et al., arXiv:1205.3005)."}, "notes": ["The bands, and so the gap, were made self-consistent with spin–orbit coupling, with no atom moved.", "The crystal has an inversion, which with time reversal keeps every level twofold, so no band's spins are split.", "Coordinates of k are in the reciprocal axes of the conventional cell.", "The remaining notes are on the crystal's structure and ground state.", "Few compounds of Pa have been made, so a missing competing phase is likelier than usual.", "Where empty 5f levels set the gap, that in r²SCAN+rVV10 can be far narrower than a hybrid functional's, and we haven't tested it against measurement.", "With spin–orbit coupling a gap in r²SCAN+rVV10 is usually too narrow, so it needn't be nearer the real one than the gap without."], "structure": {"cell": {"a": 8.584, "c": 4.516}, "sites": [["Pa", "2a", 0, 0, 0], ["Cl", "8h", 0.0797, 0.2799, 0], ["F", "2b", 0, 0, 0.5]], "relaxed_in": "r²SCAN+rVV10", "starting_structure": "a calculated one from the Alexandria database"}, "values": {"r²SCAN_gap_without_the_coupling_eV": 2.64, "r²SCAN_gap_with_the_coupling_eV": 2.46, "valence_top_at": "near k = (0.04, 0.63, 0)", "conduction_bottom_at": "zone-boundary point k = (0.5, 0.5, 0.5)", "valence_spin_splitting_meV": 0, "valence_spin_splitting_coefficient_α_eV_Å": 0, "conduction_spin_splitting_meV": 0, "conduction_spin_splitting_coefficient_α_eV_Å": 0}, "ground_state": {"method": "r²SCAN+rVV10", "program": "dft", "energy_above_hull_meV_per_atom": 23, "magnetic_order": "none"}, "notes_on_the_results": {"notes": ["Without the coupling, neither edge is a threefold level that lies clear of the other bands, so no split-off energy is given."]}, "run_times": {"this_property": ["r²SCAN single point, 2 runs (6 atoms): 5 s (81 k-points) and 9 s (256 k-points) on 4 vCPUs (AMD EPYC).", "r²SCAN single point with band energies, 3 runs (6 atoms, 81 k-points): from 7 s (bands at 26 k-points) to 9 s (bands at 39 k-points) on 4 vCPUs (AMD EPYC), summing to 25 s.", "r²SCAN+SOC single point with band energies (6 atoms, 81 k-points, with a search for the band edges over many further k-points): 11 s on 16 vCPUs (Intel Xeon).", "Together these used 5.5 vCPU-minutes."]}}